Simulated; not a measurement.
{"formula": "Na2Cd(PO4)F", "space_group": "Pnma", "property": "refractive index and optical absorption", "method": {"name": "r²SCAN by independent particles, moved to HSE06's gap, without excitons, local fields, phonons or spin–orbit coupling", "program": "dft", "known_error": "In our tests on 54 crystals with direct gaps over 1.2 eV, it missed the refractive index measured below the gap by 3% on average, while Abbe numbers were about a quarter too high, and absorption near the edge was often only half the measured."}, "notes": ["The remaining notes are on the crystal's structure and ground state.", "The gap in r²SCAN is typically 20 to 30% too narrow, by our tests."], "values": {"refractive_index_at_long_wavelengths": 1.59, "electronic_permittivity": 2.52, "refractive_index_at_589_nm": 1.6, "refractive_index_at_589_nm_by_polarisation": {"along a": 1.6, "along b": 1.61, "along c": 1.6}, "birefringence_at_long_wavelengths": 0.009, "birefringence_at_589_nm": 0.01, "abbe_number": 62, "onset_of_direct_absorption_at_1_per_μm_eV": 6.01, "onset_above_band_gap_eV": 1.05, "onset_of_direct_absorption_at_10_per_μm_eV": 6.81, "direct_absorption_at_589_nm_per_μm": 0, "efficiency_of_an_ideal_solar_cell_0.5_μm_thick_by_direct_absorption_percent": 0.0}, "structure": {"cell": {"a": 5.359, "b": 6.852, "c": 12.262}, "sites": [["Na", "8d", 0.2398, 0.009, 0.1744], ["Cd", "4c", 0.2716, 0.25, 0.4085], ["P", "4c", 0.2862, 0.25, 0.9228], ["O", "4c", 0.0769, 0.25, 0.5702], ["O", "4c", 0.1795, 0.25, 0.0394], ["O", "8d", 0.1986, 0.0682, 0.8593], ["F", "4c", 0.0042, 0.25, 0.265]], "relaxed_in": "r²SCAN", "starting_structure": "a calculated one from the Materials Cloud three-dimensional crystals database, as copied in the data set Massive Atomic Diversity"}, "ground_state": {"method": "r²SCAN", "program": "dft", "energy_above_hull_meV_per_atom": 0, "magnetic_order": "none"}, "notes_on_the_results": {"notes": ["Every transition is moved up by 1.20 eV, which makes the least direct gap 5.29 eV, as in HSE06. The band gap in HSE06 is 4.97 eV, and without phonons nothing is absorbed between the two.", "The transition across r²SCAN's least direct gap, at Γ, is forbidden or nearly so: its Kane energy 2|p|²/m is under 0.01 eV. The first transition at that point whose mean Kane energy is 1 eV or more lies 1.21 eV higher.", "Direct absorption that is under 1 per μm, but can still matter in a thick piece, begins at the least direct gap of 5.29 eV.", "Some polarisation reaches 1 per μm at 5.77 eV, and at 6.30 eV all of them do, a spread of 0.53 eV. By axis, it is first reached at 6.30 eV along a, 5.77 eV along b and 6.08 eV along c.", "Up to 12 eV, the mean ε₂, smoothed by 0.1 eV, has peaks of 1.7 at 7.8 eV and 2.0 at 10.8 eV.", "The onsets share the error of HSE06's gap. In our tests on crystals other than halides to which it gave 4 to 6 eV, HSE06 missed 14 measured band gaps by 0.4 eV on average, nearly always too narrow, and 28 edges of absorption by as much, either way."]}, "run_times": {"this_property": ["HSE06 single point with band energies (36 atoms, 18 k-points, bands at 6 k-points): 36 s on 16 vCPUs (AMD EPYC).", "r²SCAN single point with independent-particle optics (36 atoms, 40 k-points, 20-point k-mesh for the optics, 248 bands, k·p interpolation between the k-points): 3.4 min on 4 vCPUs (AMD EPYC).", "r²SCAN single point with independent-particle optics (36 atoms, 40 k-points, 1 k-point for the optics, 60 empty bands): 54 s on 4 vCPUs (AMD EPYC).", "Together these used 27 vCPU-minutes."]}}